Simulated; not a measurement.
{"formula": "MgCoRu2C", "space_group": "P4/mmm", "property": "optical response and colour of a metal", "method": {"name": "r²SCAN", "program": "dft", "known_error": "In our tests on 21 metals, its reflectance near 633 nm missed the measured one by 4 percentage points in the median, but by 19 to 28 in copper, TiN and AuAl₂, and in an earlier test by 38 in VN."}, "notes": ["The spectrum is that of independent particles, without local fields or spin–orbit coupling. The free electrons' damping isn't calculated, but taken as 0.1 eV. The transitions between bands are smeared by 0.1 eV, and their lifetimes, which would smooth peaks and dips, are left out.", "A reflectance is a flat surface's at normal incidence, and the colour is that of its mirror reflection in daylight. They and ε are means over polarisations. The film is free-standing and has that mean ε, and the sunlight is AM1.5G. The sphere is far smaller than the wavelength, and a value for a range is a mean over photon energy. The dip is the lowest clear local minimum from 390 to 750 nm, and its place is only rough.", "These are the figures of the magnetic order that is given, and can change much with that order. The plasma energy and colour can be far off if the moments are false.", "The lowest plasmon is taken as the first energy at which ε₁ rises through zero with an ε₂ under 2, or under 5 if that zero is sharp. The strongest peak of energy loss can lie far higher. Over 8 eV ε₁ often grazes zero, so the plasmon can be many eV wide, and another zero could have counted. Its energy hasn't been tested against measurement.", "The remaining notes are on the crystal's structure and ground state.", "r²SCAN puts the magnetic metals Cr, Fe and Co too low in energy beside many of their compounds, so one that has been made can seem unstable, most of all where that element is among its competing phases.", "r²SCAN can give a metal moments that are too large, or that the real one lacks, and can choose the wrong order."], "structure": {"cell": {"a": 4.042, "c": 3.793}, "sites": [["Mg", "1a", 0, 0, 0], ["Co", "1c", 0.5, 0.5, 0], ["Ru", "2e", 0, 0.5, 0.5], ["C", "1d", 0.5, 0.5, 0.5]], "relaxed_in": "r²SCAN", "starting_structure": "a calculated one from the Alexandria database"}, "values": {"unscreened_plasma_energy_of_free_electrons_eV": 3.28, "least_unscreened_plasma_energy_over_polarisations_eV": 2.63, "polarisation_of_plasmon_and_onset": "across c", "lowest_plasmon_eV": 16.25, "interband_onset_eV": null, "reflectance_percent": {"450 nm": 53, "550 nm": 53, "633 nm": 51, "650 nm": 51}, "permittivity_at_633_nm": {"ε1": 4.1, "ε2": 20}, "dip_in_reflectance": {"wavelength_nm": 400, "reflectance_percent": 47}, "interband_ε2": {"0.5 eV": 43, "0.75 eV": 47, "1 eV": 39, "1.25 eV": 33, "1.5 eV": 25, "2 eV": 20, "3 eV": 14, "5 eV": 8.6}, "colour_CIELAB": {"L*": 78, "a*": -1, "b*": 0, "C*": 1}, "sunlight_absorbed_by_an_opaque_piece_percent": 43, "daylight_through_a_10_nm_film_percent": 22, "width_of_hyperbolic_range_eV": 0.0, "absorption_of_a_small_sphere_in_water_um2_per_um3": {"400 to 700 nm": 15, "700 to 1350 nm": 5.2}, "mean_interband_ε2_from_800_to_2500_nm": 38}, "ground_state": {"method": "r²SCAN", "program": "dft", "energy_above_hull_meV_per_atom": 92, "magnetic_order": "antiferromagnetic"}, "notes_on_the_results": {"notes": ["The free electrons' plasma energy is 3.28 eV (3.6 across c and 2.6 along c). The plasmon is given for light polarised across c, where the crystal conducts best. That polarisation's ε₁ first rises through zero at 0.85 eV, but with an ε₂ of 39 that is too damped to count as a plasmon. The lowest zero that is sharp, or has little loss, is the plasmon at 16.25 eV.", "For light polarised across c, the ε₂ of the transitions between bands is already over 1 at 0.3 eV, the lowest energy that is looked at, so no onset is given. A clear window, in which it stays under 1 just above the plasmon, is looked for only where the plasmon lies under 5 eV.", "At 633 nm, by axis, ε is 6.3 + 21i across c and −0.44 + 18i along c. Depending on the polarisation, it reflects 50% across c and 52% along c, a contrast of 2 points.", "The absorption of a small sphere of it in water has no strong, clear peak between 0.5 and 5 eV, but rises to 55 μm² per μm³ by 5 eV. The sphere's plasmon needs ε₁ near −3.5 and a small ε₂.", "From 7.13 eV to 7.84 eV, ε₁ is negative for one polarisation and positive for another, and that is the widest of several such stretches. But to count as hyperbolic it has to be larger in size than ε₂ in both, and no such range is 0.05 eV wide. Within that stretch it comes nearest at 7.52 eV, where ε is −1.3 + 5.9i across c and 0.79 + 4.5i along c."]}, "run_times": {"this_property": ["r²SCAN single point with independent-particle optics (10 atoms, 648 k-points, 324-point k-mesh for the optics, 134 bands, k·p interpolation between the k-points, spin-polarised): 2.5 min on 4 vCPUs (Intel Xeon)."]}}